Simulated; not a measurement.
{"formula": "CsCuS4", "space_group": "P2_12_12_1", "property": "refractive index and optical absorption", "method": {"name": "r²SCAN+rVV10 by independent particles, moved to HSE06's gap, without excitons, local fields, phonons or spin–orbit coupling", "program": "dft", "known_error": "In our tests on 54 crystals with direct gaps over 1.2 eV, it missed the refractive index measured below the gap by 3% on average, while Abbe numbers were about a quarter too high, and absorption near the edge was often only half the measured."}, "notes": ["Local fields, which are strong in a molecule or a molecular ion, would lower the index most along its bonds, and can halve the birefringence.", "The onsets share the error of HSE06's gap. In our tests on 80 compounds of Cu or Ag, HSE06 missed the measured gap by 0.35 eV on average, and was usually too narrow.", "Coordinates of k are in the reciprocal axes of the conventional cell.", "The remaining notes are on the crystal's structure and ground state.", "r²SCAN+rVV10 puts Cu's and Ag's filled d levels too high, so such a compound's gap is typically 0.6 to 1.1 eV too narrow, and can close."], "values": {"refractive_index_at_long_wavelengths": 2.29, "electronic_permittivity": 5.25, "refractive_index_at_589_nm": 2.47, "refractive_index_at_589_nm_by_polarisation": {"along a": 2.79, "along b": 2.45, "along c": 2.12}, "birefringence_at_long_wavelengths": 0.498, "birefringence_at_589_nm": 0.668, "abbe_number": 7.2, "onset_of_direct_absorption_at_1_per_μm_eV": 2.87, "onset_above_band_gap_eV": 0.03, "onset_of_direct_absorption_at_10_per_μm_eV": 2.93, "direct_absorption_at_589_nm_per_μm": 0, "efficiency_of_an_ideal_solar_cell_0.5_μm_thick_by_direct_absorption_percent": 6.1}, "structure": {"cell": {"a": 5.208, "b": 8.713, "c": 13.472}, "sites": [["Cs", "4a", 0.1633, 0.0713, 0.3353], ["Cu", "4a", 0.0338, 0.1423, 0.0623], ["S", "4a", 0.0682, 0.568, 0.9239], ["S", "4a", 0.1212, 0.706, 0.5926], ["S", "4a", 0.1506, 0.3597, 0.8486], ["S", "4a", 0.1818, 0.9007, 0.0963]], "relaxed_in": "r²SCAN+rVV10", "starting_structure": "a measured one from the Crystallography Open Database"}, "ground_state": {"method": "r²SCAN+rVV10", "program": "dft", "energy_above_hull_meV_per_atom": 5, "magnetic_order": "none"}, "notes_on_the_results": {"notes": ["Every transition is moved up by 0.88 eV, which makes the least direct gap 2.87 eV, as in HSE06. The band gap in HSE06 is 2.85 eV, and without phonons nothing is absorbed between the two.", "The transition across r²SCAN+rVV10's least direct gap, at the zone-boundary point k = (0.5, 0.5, 0), is weak: its Kane energy 2|p|²/m is 0.27 eV, as a mean over polarisations (0.75 along a, 0.02 along b and 0.05 along c). Several states lie at each end, and the Kane energy is summed over those at one end. The first transition at that point whose mean Kane energy is 1 eV or more lies 0.59 eV higher. But absorption is strong just above that gap, so the transition across the least direct gap doesn't describe the edge.", "The polarisations' onsets lie close together: their spread, from where one reaches 1 per μm to where all do, is 0.01 eV.", "Up to 10 eV, the mean ε₂, smoothed, has 5 peaks, of which the lowest in energy and the most prominent are 5.0 at 3.5 eV, 5.8 at 8.0 eV, 5.8 at 8.7 eV and 6.1 at 9.6 eV.", "Sunlight (AM1.5G) offers 2.8 mA/cm² above the band gap of 2.85 eV, of which a film 500 nm thick on a mirror, with no reflection at its front, absorbs 2.6. With only the radiative loss of a perfect absorber with that gap, a film's efficiency would be 6.1%."]}, "run_times": {"this_property": ["HSE06 single point with band energies (24 atoms, 20 k-points, bands at 8 k-points): 72 s on 32 vCPUs (AMD EPYC).", "r²SCAN+rVV10 single point with independent-particle optics (24 atoms, 36 k-points, 111 empty bands): 20 min on 4 vCPUs (AMD EPYC).", "r²SCAN+rVV10 single point with independent-particle optics (24 atoms, 36 k-points, 1 k-point for the optics, 42 empty bands): 36 s on 16 vCPUs (AMD EPYC).", "Together these used 2.1 vCPU-hours."]}}